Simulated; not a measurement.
{"formula": "C3H5NS2", "space_group": "P-1", "property": "electric field gradients and quadrupole couplings", "method": {"name": "r²SCAN+rVV10", "program": "dft", "known_error": "In our tests on 74 crystals, 83 quadrupole couplings of various elements lay typically 10% from the measured ones, and within 25% four times in five, though small ones can be far off."}, "notes": ["The gradients are for atoms at rest. Vzz is the tensor's principal value of largest size. A coupling is the size of eQVzz/h, for the isotope's tabulated quadrupole moment Q (Stone, IAEA, INDC(NDS)-0833, 2021). A site's number counts its element's sites in the structure's order.", "Our tests had no ²H, and no ¹⁴N in a molecule. Where water or a CH₃, NH₃ or NH₄ group turns, a measured coupling is an average, and can be far smaller.", "The remaining notes are on the crystal's structure and ground state.", "In a crystal of molecules, the gap in r²SCAN+rVV10 was typically 35 to 45% narrower than by G₀W₀ in our tests."], "caution": "Some of these results are doubtful; see the notes after them.", "structure": {"cell": {"a": 5.376, "b": 6.393, "c": 7.531, "alpha": 84.6, "beta": 75.59, "gamma": 71.93}, "sites": [["C", "2i", 0.0727, 0.1558, 0.2299], ["C", "2i", 0.1089, 0.4611, 0.6996], ["C", "2i", 0.3083, 0.2408, 0.125], ["H", "2i", -0.002, 0.0821, 0.1367], ["H", "2i", 0.1354, 0.0308, 0.3324], ["H", "2i", 0.3132, 0.6819, 0.5929], ["H", "2i", 0.3544, 0.2138, 0.9781], ["H", "2i", 0.4876, 0.1643, 0.1778], ["N", "2i", 0.1425, 0.6589, 0.68], ["S", "2i", 0.2043, 0.536, 0.1621], ["S", "2i", 0.3307, 0.2275, 0.6079]], "relaxed_in": "r²SCAN+rVV10", "starting_structure": "a measured one from the Crystallography Open Database"}, "values": {"sites": {"C1": {"Vzz_1e21_V_per_m2": 3.09, "asymmetry": 0.48}, "C2": {"Vzz_1e21_V_per_m2": 2.62, "asymmetry": 0.65}, "C3": {"Vzz_1e21_V_per_m2": 2.94, "asymmetry": 0.49}, "H1": {"Vzz_1e21_V_per_m2": 2.7, "asymmetry": 0.07, "isotope": "2H", "quadrupole_coupling_size_MHz": 0.187, "highest_NQR_line_MHz": 0.143}, "H2": {"Vzz_1e21_V_per_m2": 2.66, "asymmetry": 0.06, "isotope": "2H", "quadrupole_coupling_size_MHz": 0.184, "highest_NQR_line_MHz": 0.141}, "H3": {"Vzz_1e21_V_per_m2": 2.89, "asymmetry": 0.19, "isotope": "2H", "quadrupole_coupling_size_MHz": 0.2, "highest_NQR_line_MHz": 0.159}, "H4": {"Vzz_1e21_V_per_m2": 2.67, "asymmetry": 0.03, "isotope": "2H", "quadrupole_coupling_size_MHz": 0.185, "highest_NQR_line_MHz": 0.14}, "H5": {"Vzz_1e21_V_per_m2": 2.73, "asymmetry": 0.03, "isotope": "2H", "quadrupole_coupling_size_MHz": 0.188, "highest_NQR_line_MHz": 0.143}, "N": {"Vzz_1e21_V_per_m2": -6.8, "asymmetry": 0.4, "Vzz_axis": "at 89° to the line to its nearest atom, an H", "isotope": "14N", "quadrupole_coupling_size_MHz": 3.36, "highest_NQR_line_MHz": 2.86}, "S1": {"Vzz_1e21_V_per_m2": -22.0, "asymmetry": 0.88, "isotope": "33S", "quadrupole_coupling_size_MHz": 36.9, "highest_NQR_line_MHz": 20.7}, "S2": {"Vzz_1e21_V_per_m2": 20.6, "asymmetry": 0.61, "isotope": "33S", "quadrupole_coupling_size_MHz": 34.5, "highest_NQR_line_MHz": 18.3}}}, "ground_state": {"method": "r²SCAN+rVV10", "program": "dft", "energy_above_hull_meV_per_atom": 147, "magnetic_order": "none"}, "notes_on_the_results": {"notes": ["By Löwdin's projections, N's p orbital along the axis of Vzz holds 1.54 electrons, and the two across it 1.23 each on average. These counts move charge from anions to cations, so they compare only between sites with like neighbours, and to about 0.03 electron. In our tests such counts followed large changes of a gradient, but not always those of about 10%.", "Where the asymmetry is near 1, Vzz's sign and axis say little."]}, "run_times": {"this_property": ["r²SCAN+rVV10 single point with electric field gradients (22 atoms, 168 k-points): 11 s on 16 vCPUs (AMD EPYC).", "r²SCAN+rVV10 single point (22 atoms, 168 k-points): 13 s on 16 vCPUs (AMD EPYC).", "Together these used 6.4 vCPU-minutes."]}}